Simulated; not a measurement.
{"formula": "SmIr3B2", "space_group": "P6/mmm", "property": "orbital make-up of the electronic states", "method": {"name": "r²SCAN, with Löwdin's projections of the states", "program": "our DFT code", "known_error": "In our tests on 61 crystals, our DFT code and VASP agreed within 0.05 eV on a centre and 1 point on a share nine times in ten, but another choice of orbitals often changes a share by 10 to 60% of itself, and typically moves a centre by 0.1 eV, or by 0.3 for an early metal's d and 0.7 for a metal's p."}, "notes": ["Our DFT code projects the states on free atoms' orbitals, made orthogonal by Löwdin's method, and our own script averages over energy, so counts and shares are approximate.", "A shell's centre is the mean energy of the middle 80% of its filled states, over all its element's atoms, and its marks are the means around their 10% and 90% points. Its count includes its share of the bonds, so a formally empty shell has one too.", "Energies are from the Fermi level, and states are counted down to −12 eV, or −17 for Sm 5d and B 2p. A shell may have gaps between its marks, so its centre is a mean and needn't be a level. Weight in a distant band can pull a mark far out, and the centre too.", "Densities of states are of both spins, and are converged to about 5%, except beside narrow peaks and in dips. Those at the Fermi level are averaged over about 0.1 eV, so beside a steep edge they take in its tail.", "The rest of the states lies in shells that aren't named, such as most elements' outer s, or in no orbital, as between the atoms. Most metals' empty p shells aren't projected on, so their neighbours' counts and shares take in part of that weight.", "The d shell of Sm is wide enough to take in part of the neighbours' states, so its weight in the filled states and at the Fermi level can be too high.", "These states are calculated without spin–orbit coupling, which would split Ir 5d.", "The remaining notes are on the crystal's structure and ground state.", "Sm is calculated as trivalent, with its 4f electrons held in the core, so their moment and levels are left out. Its PAW file is pslibrary's, regenerated with an added f projector that was set by agreement with VASP.", "The ground state's values with spin–orbit coupling are our DFT code's without it, plus the changes that VASP finds in r²SCAN, since our DFT code can't add it with our PAW files that hold 4f electrons in the core."], "values": {"filled_shells": {"Sm 5d": {"electrons_per_atom": 2.2, "centre_eV": -3.37, "lower_mark_eV": -7.4, "upper_mark_eV": -0.8}, "Ir 5d": {"electrons_per_atom": 7.8, "centre_eV": -3.69, "lower_mark_eV": -6.9, "upper_mark_eV": -1.3}, "B 2p": {"electrons_per_atom": 2.5, "centre_eV": -5.0, "lower_mark_eV": -7.8, "upper_mark_eV": -1.5}}, "states_at_the_fermi_level_per_eV_per_atom": 0.29, "mean_states_per_eV_per_atom_in_ranges_from_the_fermi_level": {"−1.5 to 0 eV": 0.45, "−0.3 to 0 eV": 0.27, "0 to 0.3 eV": 0.36, "0 to 1.5 eV": 0.32}, "shares_at_the_fermi_level_percent": {"Ir 5d": 61, "B 2p": 16, "Sm 5d": 11, "the rest": 13}, "states_at_the_fermi_level_per_eV_per_atom_of_its_element": {"Sm 5d": 0.18, "Ir 5d": 0.35, "B 2p": 0.14}}, "structure": {"cell": {"a": 5.48, "c": 3.127}, "sites": [["Sm", "1a", 0, 0, 0], ["Ir", "3g", 0.5, 0, 0.5], ["B", "2c", "1/3", "2/3", 0]], "relaxed_in": "r²SCAN", "starting_structure": "a calculated one from the Materials Project"}, "ground_state": {"method": "r²SCAN", "program": "our DFT code", "energy_above_hull_meV_per_atom": 20, "magnetic_order_without_4f_moments": "none"}, "notes_on_the_results": {"notes": ["Within 1.5 eV of the Fermi level the density of states, per eV and atom and averaged over about 0.1 eV, is highest (0.82) at the lower end of that range. Within 1.5 eV of the Fermi level it is lowest (0.24) at +1.20 eV."]}, "run_times": {"this_property": ["Our DFT code, r²SCAN single point with density of states (6 atoms, 704 k-points, 4,116-point k-mesh for the density of states): 18 s on 4 vCPUs (AMD EPYC)."]}}